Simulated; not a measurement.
{"formula": "BaAgF6", "space_group": "P-1", "property": "refractive index and optical absorption", "method": {"name": "r²SCAN by independent particles, moved to HSE06's gap, without excitons, local fields, phonons or spin–orbit coupling", "program": "dft", "known_error": "We have no test on magnets, and in our tests on 54 other crystals with direct gaps over 1.2 eV, it missed the refractive index measured below the gap by 3% on average."}, "notes": ["The onsets share the error of HSE06's gap. We have no test on such magnets, and in our tests on 44 magnetic insulators of 3d metals HSE06 missed the measured gap by 0.7 eV on average.", "The remaining notes are on the crystal's structure and ground state.", "r²SCAN can choose the wrong magnetic order, or give one to a crystal that really has none."], "caution": "Some of these results are doubtful; see the notes after them.", "values": {"refractive_index_at_long_wavelengths": 1.92, "electronic_permittivity": 3.7, "refractive_index_at_589_nm": 2.12, "refractive_index_at_589_nm_by_polarisation": {"at 44° from b": 1.98, "at 16° from a": 2.03, "at 47° from b": 2.32}, "birefringence_at_long_wavelengths": 0.168, "birefringence_at_589_nm": 0.34, "abbe_number": null, "onset_of_direct_absorption_at_1_per_μm_eV": 2.26, "onset_above_band_gap_eV": 0.07, "onset_of_direct_absorption_at_10_per_μm_eV": 2.6, "direct_absorption_at_589_nm_per_μm": 0, "efficiency_of_an_ideal_solar_cell_0.5_μm_thick_by_direct_absorption_percent": 9.7}, "structure": {"cell": {"a": 4.713, "b": 5.075, "c": 4.982, "alpha": 96.56, "beta": 98.29, "gamma": 98.62}, "sites": [["Ag", "1d", 0.5, 0, 0], ["Ba", "1g", 0, 0.5, 0.5], ["F", "2i", 0.1587, 0.7696, 0.0613], ["F", "2i", 0.269, 0.0593, 0.6672], ["F", "2i", 0.433, 0.3439, 0.2427]], "relaxed_in": "r²SCAN", "starting_structure": "a calculated one from the Alexandria database"}, "ground_state": {"method": "r²SCAN", "program": "dft", "energy_above_hull_meV_per_atom": 0, "magnetic_order": "antiferromagnetic"}, "notes_on_the_results": {"notes": ["Every transition is moved up by 1.47 eV, which makes the least direct gap 2.26 eV, as in HSE06. The band gap in HSE06 is 2.19 eV, and without phonons nothing is absorbed between the two.", "The transition across r²SCAN's least direct gap is forbidden or nearly so: its Kane energy 2|p|²/m is under 0.01 eV. No transition at that point up to 3.0 eV higher has a mean Kane energy of 1 eV.", "Some polarisation reaches 1 per μm at 2.26 eV, and at 2.58 eV all of them do, a spread of 0.32 eV. The first polarisation lies at 43° from b and the last at 42° from c, 43° apart. In between, the strongest absorption falls back to 0.00 per μm, at 2.48 eV.", "Up to 9 eV, the mean ε₂, smoothed by 0.1 eV, has peaks of 2.4 at 2.7 eV, 5.6 at 4.0 eV and 7.7 at 6.0 eV.", "The mean index rises by 0.5143 from 656 to 486 nm, for an Abbe number of 2.2, which doesn't count, since the crystal absorbs at or near those wavelengths.", "Sunlight (AM1.5G) offers 10.9 mA/cm² above the band gap of 2.19 eV, of which a film 500 nm thick on a mirror, with no reflection at its front, absorbs 5.6 by direct transitions. With only the radiative loss of a perfect absorber with that gap, a film's efficiency would be 9.7%. That is as uncertain as the absorption near the edge.", "The shift exceeds the gap that it corrects, so the strength of the absorption near the edge is uncertain. Where that absorption is strong, the index is uncertain too, even at long wavelengths. In a magnet one shift for all transitions is crude, and those within an ion's own shell, which colour many such crystals, are missing.", "The remaining notes are on the crystal's structure and ground state.", "Without a U, the gap in r²SCAN of a compound with moments on an open d shell can be several times too narrow."]}, "run_times": {"this_property": ["HSE06 single point with band energies (16 atoms, 32 k-points, bands at 8 k-points, spin-polarised): 30 s on 16 vCPUs (AMD EPYC).", "r²SCAN single point with independent-particle optics (16 atoms, 180 k-points, 90-point k-mesh for the optics, 131 bands, k·p interpolation between the k-points, spin-polarised): 44 s on 16 vCPUs (AMD EPYC).", "r²SCAN single point with independent-particle optics (16 atoms, 180 k-points, 1 k-point for the optics, 32 empty bands, spin-polarised): 43 s on 16 vCPUs (AMD EPYC).", "Together these used 31 vCPU-minutes."]}}